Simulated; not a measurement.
{"formula": "AgCo(SO4)2", "space_group": "C2/m", "property": "magnetic moments under pressure", "method": {"name": "r²SCAN+U (U = 2.3 eV on Co), from cells of slightly less and more volume with the shape and atoms relaxed, at 0 K", "program": "dft", "known_error": "In our tests of r²SCAN on three strongly magnetic metals, the net moment's fall with pressure was within 12% of the measured one in two of them, but three times too small in YFe₂, and in 29 crystals whose d ln m/d ln V was 1 or more, another meta-GGA found no magnetic order in half, and typically differed by a factor of two in the rest."}, "notes": ["The remaining notes are on the crystal's structure and ground state.", "r²SCAN+U can choose the wrong magnetic order, or give one to a crystal that really has none."], "caution": "Some of these results are doubtful; see the notes after them.", "structure": {"cell": {"a": 8.078, "b": 5.28, "c": 6.908, "beta": 93.73}, "sites": [["Ag", "2a", 0, 0, 0], ["Co", "2c", 0, 0, 0.5], ["S", "4i", 0.3493, 0, 0.2681], ["O", "4i", 0.2409, 0, 0.428], ["O", "4i", 0.2592, 0, 0.0747], ["O", "8j", 0.0423, 0.2704, 0.7205]], "relaxed_in": "r²SCAN+U (U = 2.3 eV on Co)", "starting_structure": "a calculated one, made by putting other elements into a structure from the Materials Project or the Crystallography Open Database and relaxing it with the learned potential PET-OMat"}, "values": {"log_moment_slope_with_log_volume": -0.07, "hydrostatic_bulk_modulus_GPa": 57.8}, "ground_state": {"method": "r²SCAN+U", "program": "dft", "energy_above_hull_meV_per_atom": 5, "magnetic_order": "antiferromagnetic", "kind_of_order_is_decided_in_this_method": false}, "notes_on_the_results": {"notes": ["With 2% less and more volume (steps of 0.02 in ln V), and the shape and atoms relaxed, in the same magnetic order, the pressure changes by +1.21 and −1.10 GPa, which is a bulk modulus of 57.8 GPa. Each 1% of volume changes a by 0.47%, b by 0.06% and c by 0.48%, and the angles too.", "The integral of the spin density's size, which is 0.32 μB per atom, changes by +0.11% when squeezed and by −0.15% when stretched, so d ln m/d ln V is −0.07.", "Its elastic constants didn't settle whether the structure is mechanically stable, and these results are for it with its symmetry kept.", "The remaining notes are on the crystal's structure and ground state.", "The magnetic order is undecided, since the lowest states are too close to rank with confidence.", "The crystal comes out as a metal with its U, which suits insulators: a U favours moments, and an order of charges or orbitals that would open a gap can be missed."]}, "run_times": {"this_property": ["r²SCAN+U relaxation in a fixed cell, 7 runs (24 atoms, 294 k-points, spin-polarised): from 82 s (2 steps) to 2.7 min (6 steps) on 16 vCPUs (AMD EPYC), summing to 15 min."]}}